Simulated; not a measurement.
{"material": "amorphous Ba₀.₇B₀.₃O₁.₁₅ on Si", "family": "amorphous insulators on silicon, germanium and other cubic channels", "design": {"channel": "Si", "host": "Ba", "guest": "B", "share": 0.3, "nitrogen": 0}, "what": "one periodic stack of amorphous Ba₀.₇B₀.₃O₁.₁₅ and Si(001), with two interfaces", "formula": "Ba37B16O77Si88", "method": "A stack is periodic, with two abrupt interfaces on Si(001), and has no native oxide, interlayer, hydrogen or fixed charge. The insulator has just enough extra anions to take the electrons of the faces' cut bonds. The insulator was melted and quenched between the faces by the learned potential PET-MAD, with every mass set to 25 u, under restraints that keep the channel whole, its back bonds free of anions, the anions apart and the film unpolarised. Then r²SCAN relaxed it for up to about eight steps at one k-point, with the channel's inner planes held, and lined up the two sides by the potentials at their atoms. The insulator's edges are medians over 6 cells of the glass alone, which PET-MAD quenched and r²SCAN relaxed. They are from PBE0 with 1/ε∞ of exact exchange, in one snapshot of PET-MAD's zero-point and 300 K vibrations. The channel's edges are HSE06's at r²SCAN's lattice, with the valence edge raised as spin–orbit coupling raises r²SCAN's. The code is our DFT code, but for the channel's lattice and spin–orbit shift and the glass's ε∞, which are VASP's.", "check_against_measurements": {"summary": "This method failed its check, against internal photoemission from one group on 12 channels and photoemission from seven groups on silicon. Between channels, a change in the insulator's conduction edge over the channel's valence edge was 0.68 eV off (root mean square), where 0.5 was allowed and predicting no change gives 0.70. A change of insulator was 0.69 eV off for electrons, against 0.64, and 0.87 for holes, against 0.92. Without silica, both were about twice as far off as predicting no change. Against internal photoemission, the conduction edges of insulators other than silica lay 0.5 eV too low on silicon, on average, and 0.5 eV too high on germanium. Barriers for holes were 0.7 eV too high on average, and Al₂O₃'s and HfO₂'s on silicon 0.9 to 2.3 eV too high. Nine of the alloy channels weren't compared, SiGe among them. The channel's gap, which the barrier for electrons subtracts, is unchecked, as are the density, the permittivity and the bonds.", "properties": {}}, "caveats": ["The potential feels no long-range field, and it sets where the ions near the interface end up, and so the interface's dipole. Melting eight pairs again in r²SCAN moved their mean barriers by up to 0.7 eV, and the standard errors leave that out.", "A stack has a gap if r²SCAN gives it over 0.3 eV at its one k-point. The others are averaged in, and the mean is unsound if they are the majority.", "By our own rule, a cell is partly crystallised if its cations' strongest Bragg peak is over half a perfect crystal's. Glassy ones have 0.15 to 0.4 of it, and some lie between.", "The hybrid's gaps of these glasses can miss those of real films by about 2 eV either way. Silica's is 9.9 eV against a measured 8.9 (Afanas'ev and Stesmans, 2000)."], "this_stack": {"electron_barrier_ev": 1.726, "hole_barrier_ev": 2.229, "r2scan_gap_at_one_k_point_ev": 1.209}, "mean_of_all_stacks": {"electron_barrier_ev": 1.39, "hole_barrier_ev": 2.564, "percent_with_a_gap": 90.0}, "partly_crystallised": false, "strongest_bragg_peak_of_the_cations": 0.21, "mean_atom_of_the_channel_faces": {"bonds_to_insulator_anions": 2.0, "bonds_to_insulator_cations": 0.0, "bonds_along_the_face": 0.0, "share_with_under_four_bonds": 0.0}, "largest_force_left_ev_angstrom": 0.126, "quench_ps": 13.8, "structure_from_learned_potential": {"lattice_angstrom": [[10.88, 0.0, 0.0], [0.0, 10.88, 0.0], [0.0, 0.0, 36.532]], "sites_fractional": [["Si", 0.0255, 0.0291, 0.3773], ["Si", 0.2384, 0.2387, 0.3759], ["Si", 0.983, 0.4833, 0.3697], ["Si", 0.2617, 0.7633, 0.3701], ["Si", 0.4705, 0.9682, 0.3743], ["Si", 0.7815, 0.2744, 0.3679], ["Si", 0.5167, 0.5347, 0.3712], ["Si", 0.7378, 0.7343, 0.3732], ["Si", 0.1318, 0.3755, 0.3361], ["Si", 0.3758, 0.1248, 0.3379], ["Si", 0.1209, 0.8815, 0.3372], ["Si", 0.3752, 0.6302, 0.3327], ["Si", 0.6257, 0.3818, 0.3359], ["Si", 0.8869, 0.1267, 0.3347], ["Si", 0.6273, 0.8779, 0.3374], ["Si", 0.8748, 0.6273, 0.3346], ["Si", 0.0064, 0.253, 0.2973], ["Si", 0.2501, 0.0018, 0.2988], ["Si", 0.0014, 0.7534, 0.2987], ["Si", 0.2513, 0.5005, 0.2978], ["Si", 0.5012, 0.2501, 0.2995], ["Si", 0.752, 0.0029, 0.2993], ["Si", 0.5042, 0.7555, 0.2975], ["Si", 0.7504, 0.5023, 0.2973], ["Si", 0.125, 0.125, 0.2606], ["Si", 0.375, 0.375, 0.2606], ["Si", 0.125, 0.625, 0.2606], ["Si", 0.375, 0.875, 0.2606], ["Si", 0.625, 0.125, 0.2606], ["Si", 0.875, 0.375, 0.2606], ["Si", 0.625, 0.625, 0.2606], ["Si", 0.875, 0.875, 0.2606], ["Si", 0.0, 0.0, 0.2234], ["Si", 0.25, 0.25, 0.2234], ["Si", 0.0, 0.5, 0.2234], ["Si", 0.25, 0.75, 0.2234], ["Si", 0.5, 0.0, 0.2234], ["Si", 0.75, 0.25, 0.2234], ["Si", 0.5, 0.5, 0.2234], ["Si", 0.75, 0.75, 0.2234], ["Si", 0.125, 0.375, 0.1861], ["Si", 0.375, 0.125, 0.1861], ["Si", 0.125, 0.875, 0.1861], ["Si", 0.375, 0.625, 0.1861], ["Si", 0.625, 0.375, 0.1861], ["Si", 0.875, 0.125, 0.1861], ["Si", 0.625, 0.875, 0.1861], ["Si", 0.875, 0.625, 0.1861], ["Si", 0.0, 0.25, 0.1489], ["Si", 0.25, 0.0, 0.1489], ["Si", 0.0, 0.75, 0.1489], ["Si", 0.25, 0.5, 0.1489], ["Si", 0.5, 0.25, 0.1489], ["Si", 0.75, 0.0, 0.1489], ["Si", 0.5, 0.75, 0.1489], ["Si", 0.75, 0.5, 0.1489], ["Si", 0.125, 0.125, 0.1117], ["Si", 0.375, 0.375, 0.1117], ["Si", 0.125, 0.625, 0.1117], ["Si", 0.375, 0.875, 0.1117], ["Si", 0.625, 0.125, 0.1117], ["Si", 0.875, 0.375, 0.1117], ["Si", 0.625, 0.625, 0.1117], ["Si", 0.875, 0.875, 0.1117], ["Si", 0.0014, 0.9984, 0.0752], ["Si", 0.2524, 0.2517, 0.0727], ["Si", 0.9981, 0.5042, 0.0754], ["Si", 0.2484, 0.751, 0.0732], ["Si", 0.4953, 0.0038, 0.0748], ["Si", 0.7406, 0.2594, 0.0764], ["Si", 0.4985, 0.5014, 0.0706], ["Si", 0.7483, 0.7473, 0.0732], ["Si", 0.128, 0.388, 0.0383], ["Si", 0.3771, 0.1254, 0.0338], ["Si", 0.1217, 0.8769, 0.0355], ["Si", 0.3687, 0.6302, 0.0325], ["Si", 0.6277, 0.372, 0.0323], ["Si", 0.8697, 0.1314, 0.0449], ["Si", 0.6166, 0.8751, 0.0387], ["Si", 0.8738, 0.62, 0.0354], ["Si", 0.9853, 0.2649, 0.0099], ["Si", 0.2623, 0.9846, 0.998], ["Si", 0.0099, 0.7354, 0.9992], ["Si", 0.2147, 0.526, 0.9941], ["Si", 0.5285, 0.2145, 0.9942], ["Si", 0.7382, 0.0175, 0.0087], ["Si", 0.4764, 0.7849, 0.997], ["Si", 0.7881, 0.4695, 0.9946], ["O", 0.5332, 0.4408, 0.4878], ["Ba", 0.3511, 0.0041, 0.6888], ["O", 0.4334, 0.9135, 0.6233], ["O", 0.8175, 0.9026, 0.7666], ["Ba", 0.8015, 0.1835, 0.9278], ["O", 0.744, 0.802, 0.6282], ["O", 0.2919, 0.5694, 0.7051], ["O", 0.2699, 0.9075, 0.5083], ["O", 0.1337, 0.1335, 0.386], ["O", 0.71, 0.5644, 0.5018], ["O", 0.3013, 0.8731, 0.8436], ["Ba", 0.7703, 0.1541, 0.7351], ["O", 0.2604, 0.4715, 0.9561], ["Ba", 0.9375, 0.5847, 0.6496], ["Ba", 0.1737, 0.6992, 0.5369], ["O", 0.5376, 0.7396, 0.9599], ["Ba", 0.0058, 0.8193, 0.7243], ["Ba", 0.9215, 0.8318, 0.4662], ["O", 0.3428, 0.3879, 0.8341], ["O", 0.1376, 0.4308, 0.8565], ["O", 0.0735, 0.2729, 0.5004], ["B", 0.8765, 0.8883, 0.9497], ["B", 0.3517, 0.8381, 0.4889], ["Ba", 0.2173, 0.1067, 0.4666], ["O", 0.4513, 0.9598, 0.8043], ["O", 0.8742, 0.9636, 0.6066], ["Ba", 0.5895, 0.7048, 0.4567], ["O", 0.8987, 0.33, 0.7657], ["Ba", 0.76, 0.7228, 0.5579], ["O", 0.5122, 0.0207, 0.4152], ["O", 0.1694, 0.4806, 0.6581], ["O", 0.0374, 0.5437, 0.4077], ["O", 0.2792, 0.2496, 0.5229], ["O", 0.2029, 0.0328, 0.9582], ["Ba", 0.0819, 0.4094, 0.7305], ["B", 0.659, 0.4527, 0.4921], ["O", 0.5698, 0.2215, 0.7715], ["O", 0.289, 0.2815, 0.4155], ["O", 0.4611, 0.5026, 0.4106], ["Ba", 0.5361, 0.2816, 0.4287], ["O", 0.134, 0.0111, 0.7101], ["Ba", 0.8869, 0.1998, 0.4532], ["O", 0.7384, 0.5077, 0.6102], ["O", 0.4166, 0.7561, 0.7005], ["O", 0.5429, 0.0489, 0.731], ["O", 0.3877, 0.5051, 0.6481], ["Ba", 0.2339, 0.0517, 0.7858], ["O", 0.062, 0.171, 0.9839], ["O", 0.8892, 0.3536, 0.9859], ["O", 0.7402, 0.2444, 0.868], ["B", 0.4702, 0.0072, 0.4515], ["O", 0.9477, 0.8273, 0.6532], ["Ba", 0.3393, 0.758, 0.9065], ["Ba", 0.9888, 0.5654, 0.9024], ["B", 0.7421, 0.9813, 0.5159], ["O", 0.6255, 0.6345, 0.3812], ["B", 0.4218, 0.9074, 0.8377], ["O", 0.4254, 0.8923, 0.4606], ["Ba", 0.6435, 0.0396, 0.6174], ["O", 0.1985, 0.6961, 0.406], ["O", 0.322, 0.6976, 0.7567], ["O", 0.6443, 0.1141, 0.9872], ["Ba", 0.0533, 0.9503, 0.87], ["Ba", 0.5484, 0.2379, 0.5343], ["O", 0.952, 0.5894, 0.7174], ["O", 0.5132, 0.8909, 0.8636], ["O", 0.3638, 0.8812, 0.9839], ["B", 0.8566, 0.8635, 0.6294], ["O", 0.7092, 0.8675, 0.5017], ["O", 0.8533, 0.9157, 0.915], ["Ba", 0.6099, 0.4491, 0.8483], ["B", 0.9022, 0.9321, 0.7937], ["Ba", 0.824, 0.5583, 0.7807], ["B", 0.1765, 0.3217, 0.5185], ["Ba", 0.96, 0.2689, 0.8296], ["O", 0.4637, 0.1049, 0.4735], ["O", 0.1578, 0.1461, 0.8413], ["O", 0.7511, 0.5178, 0.955], ["O", 0.4877, 0.2578, 0.9545], ["O", 0.1092, 0.6327, 0.9837], ["O", 0.8298, 0.9621, 0.9775], ["Ba", 0.504, 0.4984, 0.9523], ["Ba", 0.9392, 0.4873, 0.5069], ["O", 0.9118, 0.4246, 0.577], ["O", 0.3664, 0.8628, 0.3846], ["O", 0.1295, 0.1532, 0.6044], ["O", 0.014, 0.8675, 0.7963], ["O", 0.7308, 0.2042, 0.4033], ["Ba", 0.5561, 0.8007, 0.763], ["Ba", 0.9171, 0.162, 0.5634], ["O", 0.8849, 0.3766, 0.3842], ["O", 0.8484, 0.0387, 0.5017], ["O", 0.8072, 0.5825, 0.8558], ["O", 0.0585, 0.1389, 0.9198], ["B", 0.2216, 0.419, 0.8279], ["O", 0.6009, 0.5709, 0.7811], ["Ba", 0.5956, 0.3422, 0.642], ["O", 0.1827, 0.4478, 0.7926], ["B", 0.1105, 0.6297, 0.4255], ["O", 0.9606, 0.7133, 0.5301], ["O", 0.1779, 0.4443, 0.5297], ["O", 0.1224, 0.7255, 0.8816], ["B", 0.7924, 0.4144, 0.5891], ["O", 0.5032, 0.5889, 0.8915], ["O", 0.7321, 0.3502, 0.4857], ["B", 0.3436, 0.679, 0.7208], ["Ba", 0.6787, 0.7401, 0.8947], ["Ba", 0.2464, 0.3525, 0.5999], ["O", 0.3675, 0.715, 0.4924], ["Ba", 0.9991, 0.0857, 0.6574], ["B", 0.2839, 0.519, 0.6687], ["Ba", 0.3136, 0.4925, 0.4651], ["O", 0.9483, 0.7878, 0.9605], ["O", 0.8802, 0.0287, 0.8174], ["O", 0.9848, 0.9979, 0.4185], ["B", 0.4954, 0.1527, 0.7481], ["Ba", 0.1729, 0.6886, 0.8161], ["Ba", 0.4211, 0.4291, 0.7658], ["Ba", 0.2656, 0.2613, 0.8917], ["O", 0.1019, 0.6386, 0.4619], ["B", 0.1042, 0.1147, 0.9527], ["O", 0.4505, 0.2151, 0.6], ["Ba", 0.6478, 0.0792, 0.8288], ["Ba", 0.3099, 0.037, 0.5776], ["O", 0.7593, 0.1832, 0.6664], ["Ba", 0.5182, 0.7148, 0.6393], ["O", 0.6815, 0.0364, 0.5446], ["O", 0.3771, 0.192, 0.7402], ["O", 0.7248, 0.3083, 0.5817], ["O", 0.7825, 0.7728, 0.4131]]}, "structure_after_r2scan": {"lattice_angstrom": [[10.88, 0.0, 0.0], [0.0, 10.88, 0.0], [0.0, 0.0, 36.532]], "sites_fractional": [["Si", 0.0255, 0.0237, 0.3765], ["Si", 0.2373, 0.2338, 0.376], ["Si", 0.9826, 0.4801, 0.3694], ["Si", 0.2612, 0.7596, 0.3694], ["Si", 0.4707, 0.9628, 0.3737], ["Si", 0.7815, 0.2721, 0.368], ["Si", 0.5173, 0.5286, 0.3713], ["Si", 0.7367, 0.7303, 0.3728], ["Si", 0.1319, 0.3729, 0.3364], ["Si", 0.3764, 0.1221, 0.3381], ["Si", 0.1208, 0.8778, 0.3367], ["Si", 0.3756, 0.6256, 0.3331], ["Si", 0.6259, 0.3786, 0.3358], ["Si", 0.8861, 0.1244, 0.3349], ["Si", 0.6276, 0.8749, 0.3372], ["Si", 0.875, 0.6248, 0.3346], ["Si", 0.0056, 0.2512, 0.2974], ["Si", 0.2496, 0.0006, 0.2987], ["Si", 0.0002, 0.7514, 0.2983], ["Si", 0.2502, 0.499, 0.2977], ["Si", 0.5005, 0.2486, 0.2993], ["Si", 0.7514, 0.0018, 0.2991], ["Si", 0.5029, 0.7533, 0.2975], ["Si", 0.7496, 0.501, 0.2972], ["Si", 0.125, 0.125, 0.2606], ["Si", 0.375, 0.375, 0.2606], ["Si", 0.125, 0.625, 0.2606], ["Si", 0.375, 0.875, 0.2606], ["Si", 0.625, 0.125, 0.2606], ["Si", 0.875, 0.375, 0.2606], ["Si", 0.625, 0.625, 0.2606], ["Si", 0.875, 0.875, 0.2606], ["Si", 0.0, 0.0, 0.2234], ["Si", 0.25, 0.25, 0.2234], ["Si", 0.0, 0.5, 0.2234], ["Si", 0.25, 0.75, 0.2234], ["Si", 0.5, 0.0, 0.2234], ["Si", 0.75, 0.25, 0.2234], ["Si", 0.5, 0.5, 0.2234], ["Si", 0.75, 0.75, 0.2234], ["Si", 0.125, 0.375, 0.1861], ["Si", 0.375, 0.125, 0.1861], ["Si", 0.125, 0.875, 0.1861], ["Si", 0.375, 0.625, 0.1861], ["Si", 0.625, 0.375, 0.1861], ["Si", 0.875, 0.125, 0.1861], ["Si", 0.625, 0.875, 0.1861], ["Si", 0.875, 0.625, 0.1861], ["Si", 0.0, 0.25, 0.1489], ["Si", 0.25, 0.0, 0.1489], ["Si", 0.0, 0.75, 0.1489], ["Si", 0.25, 0.5, 0.1489], ["Si", 0.5, 0.25, 0.1489], ["Si", 0.75, 0.0, 0.1489], ["Si", 0.5, 0.75, 0.1489], ["Si", 0.75, 0.5, 0.1489], ["Si", 0.125, 0.125, 0.1117], ["Si", 0.375, 0.375, 0.1117], ["Si", 0.125, 0.625, 0.1117], ["Si", 0.375, 0.875, 0.1117], ["Si", 0.625, 0.125, 0.1117], ["Si", 0.875, 0.375, 0.1117], ["Si", 0.625, 0.625, 0.1117], ["Si", 0.875, 0.875, 0.1117], ["Si", 0.0018, 0.9984, 0.0754], ["Si", 0.2528, 0.2509, 0.0728], ["Si", 0.9992, 0.5023, 0.075], ["Si", 0.2479, 0.7509, 0.0735], ["Si", 0.497, 0.0013, 0.0748], ["Si", 0.7426, 0.2571, 0.0761], ["Si", 0.499, 0.4999, 0.0708], ["Si", 0.7486, 0.7462, 0.0735], ["Si", 0.1279, 0.3839, 0.0376], ["Si", 0.3768, 0.1228, 0.0344], ["Si", 0.1202, 0.876, 0.0355], ["Si", 0.3677, 0.6284, 0.0334], ["Si", 0.6272, 0.3689, 0.0324], ["Si", 0.8709, 0.1289, 0.0441], ["Si", 0.6163, 0.8702, 0.0384], ["Si", 0.8719, 0.6183, 0.0356], ["Si", 0.9838, 0.263, 0.0084], ["Si", 0.2637, 0.9815, 0.9986], ["Si", 0.0085, 0.7327, 0.9999], ["Si", 0.215, 0.5262, 0.9949], ["Si", 0.5285, 0.2084, 0.9948], ["Si", 0.7384, 0.0125, 0.009], ["Si", 0.4745, 0.779, 0.9971], ["Si", 0.7854, 0.469, 0.9948], ["O", 0.5322, 0.4197, 0.4893], ["Ba", 0.355, 0.9441, 0.6905], ["O", 0.4379, 0.8687, 0.6237], ["O", 0.8289, 0.8542, 0.7649], ["Ba", 0.8065, 0.1669, 0.9278], ["O", 0.761, 0.7642, 0.6297], ["O", 0.2851, 0.5435, 0.7051], ["O", 0.2691, 0.8913, 0.5076], ["O", 0.1321, 0.1291, 0.3857], ["O", 0.7098, 0.5457, 0.5003], ["O", 0.3188, 0.828, 0.8408], ["Ba", 0.7928, 0.105, 0.7346], ["O", 0.26, 0.4765, 0.9562], ["Ba", 0.9288, 0.5584, 0.6481], ["Ba", 0.1756, 0.6796, 0.5371], ["O", 0.532, 0.7283, 0.9599], ["Ba", 0.0321, 0.7774, 0.7229], ["Ba", 0.926, 0.817, 0.4652], ["O", 0.3616, 0.341, 0.8302], ["O", 0.1571, 0.3927, 0.8519], ["O", 0.0705, 0.2524, 0.5019], ["B", 0.8745, 0.8818, 0.9496], ["B", 0.3534, 0.8229, 0.4889], ["Ba", 0.2181, 0.091, 0.4662], ["O", 0.4719, 0.9129, 0.8022], ["O", 0.8794, 0.9299, 0.6052], ["Ba", 0.5919, 0.6914, 0.4563], ["O", 0.9105, 0.2928, 0.7656], ["Ba", 0.7655, 0.6958, 0.5571], ["O", 0.5143, 0.0089, 0.4153], ["O", 0.1715, 0.4501, 0.6571], ["O", 0.0376, 0.5412, 0.4073], ["O", 0.2812, 0.2367, 0.5211], ["O", 0.2039, 0.0333, 0.9593], ["Ba", 0.0869, 0.3762, 0.7283], ["B", 0.6583, 0.4329, 0.4921], ["O", 0.5894, 0.1674, 0.7677], ["O", 0.2864, 0.2743, 0.4161], ["O", 0.4652, 0.4936, 0.4111], ["Ba", 0.5339, 0.269, 0.4281], ["O", 0.1331, 0.9877, 0.7096], ["Ba", 0.8843, 0.1801, 0.4533], ["O", 0.7092, 0.485, 0.6129], ["O", 0.4421, 0.7019, 0.7021], ["O", 0.5627, 0.9945, 0.7271], ["O", 0.3919, 0.4658, 0.651], ["Ba", 0.2459, 0.9989, 0.7831], ["O", 0.0507, 0.1734, 0.979], ["O", 0.8873, 0.3547, 0.9858], ["O", 0.7501, 0.2152, 0.8667], ["B", 0.4712, 0.993, 0.4514], ["O", 0.9675, 0.798, 0.6511], ["Ba", 0.3455, 0.7283, 0.9055], ["Ba", 0.0049, 0.5268, 0.901], ["B", 0.7441, 0.9593, 0.5164], ["O", 0.6245, 0.6304, 0.3809], ["B", 0.4394, 0.8648, 0.836], ["O", 0.426, 0.878, 0.4603], ["Ba", 0.6477, 0.9952, 0.6183], ["O", 0.1993, 0.6937, 0.4057], ["O", 0.2724, 0.7227, 0.7432], ["O", 0.6445, 0.1091, 0.9878], ["Ba", 0.0523, 0.9152, 0.869], ["Ba", 0.551, 0.2143, 0.5343], ["O", 0.9459, 0.5514, 0.716], ["O", 0.5258, 0.8578, 0.8637], ["O", 0.3646, 0.8786, 0.9844], ["B", 0.871, 0.8308, 0.6286], ["O", 0.7126, 0.8465, 0.5019], ["O", 0.8507, 0.9067, 0.9146], ["Ba", 0.6172, 0.4221, 0.8487], ["B", 0.9123, 0.8892, 0.7918], ["Ba", 0.8312, 0.5183, 0.7799], ["B", 0.1748, 0.3042, 0.5186], ["Ba", 0.9717, 0.2282, 0.829], ["O", 0.4648, 0.0901, 0.4736], ["O", 0.1697, 0.0998, 0.8388], ["O", 0.7475, 0.5189, 0.9553], ["O", 0.4853, 0.2465, 0.9547], ["O", 0.1088, 0.6313, 0.9849], ["O", 0.8269, 0.9569, 0.9769], ["Ba", 0.5002, 0.4833, 0.954], ["Ba", 0.9397, 0.4707, 0.5042], ["O", 0.8834, 0.4455, 0.5745], ["O", 0.3642, 0.8601, 0.3842], ["O", 0.1317, 0.1303, 0.6011], ["O", 0.0241, 0.827, 0.7957], ["O", 0.731, 0.2009, 0.4034], ["Ba", 0.5862, 0.7661, 0.7595], ["Ba", 0.9148, 0.14, 0.5633], ["O", 0.8836, 0.3752, 0.3844], ["O", 0.8483, 0.0201, 0.5022], ["O", 0.8191, 0.548, 0.8567], ["O", 0.0629, 0.1224, 0.9164], ["B", 0.2425, 0.3808, 0.8237], ["O", 0.6047, 0.5288, 0.7793], ["Ba", 0.5993, 0.2969, 0.644], ["O", 0.2095, 0.4169, 0.7884], ["B", 0.1157, 0.6223, 0.4252], ["O", 0.964, 0.6956, 0.5274], ["O", 0.1738, 0.4261, 0.5304], ["O", 0.1252, 0.693, 0.8798], ["B", 0.7734, 0.4066, 0.5889], ["O", 0.5099, 0.5623, 0.8917], ["O", 0.7313, 0.3301, 0.486], ["B", 0.3353, 0.6586, 0.7174], ["Ba", 0.6922, 0.706, 0.8991], ["Ba", 0.257, 0.3231, 0.5989], ["O", 0.3736, 0.7011, 0.4938], ["Ba", 0.0071, 0.0553, 0.6557], ["B", 0.2846, 0.4867, 0.6693], ["Ba", 0.3159, 0.4756, 0.4657], ["O", 0.9484, 0.784, 0.9608], ["O", 0.8878, 0.99, 0.8139], ["O", 0.9873, 0.988, 0.4178], ["B", 0.5151, 0.0977, 0.7444], ["Ba", 0.1845, 0.6526, 0.8143], ["Ba", 0.4407, 0.3715, 0.7621], ["Ba", 0.2796, 0.215, 0.8869], ["O", 0.113, 0.6246, 0.4619], ["B", 0.1035, 0.1095, 0.9506], ["O", 0.4544, 0.1773, 0.6001], ["Ba", 0.6596, 0.041, 0.8297], ["Ba", 0.3158, 0.0023, 0.5786], ["O", 0.7701, 0.1421, 0.6651], ["Ba", 0.5349, 0.6645, 0.6392], ["O", 0.6842, 0.0119, 0.5458], ["O", 0.3963, 0.1366, 0.737], ["O", 0.7265, 0.2903, 0.5821], ["O", 0.7807, 0.7677, 0.413]]}, "definitions": "The barrier for holes is the channel's valence edge less the insulator's, and that for electrons is the insulator's conduction edge less the channel's. By our own rule, the glass's valence edge passes over one filled level for every 20 anions, which in oxides usually puts it 0.2 to 0.7 eV under the highest, and with nitrogen can put it further. Its conduction edge passes over up to as many empty levels that are spread over fewer than ten atoms.", "run_times": ["r²SCAN and HSE06 on the channel's crystal in our DFT code (8 atoms): 26 s on 16 vCPUs (Intel Xeon).", "melt, quench and vibrations of the glass with PET-MAD, 6 runs (101 atoms): 914 to 1,956 s each on 4 vCPUs (AMD EPYC, Intel Xeon).", "r²SCAN relaxation of the glass in our DFT code, 6 runs (101 atoms): 551 to 1,514 s each on 16 vCPUs (Intel Xeon).", "levels of the glass in our DFT code, once with HSE06 and twice with dielectric-dependent PBE0, 6 runs (101 atoms): 337 to 526 s each on 16 vCPUs (Intel Xeon).", "melt and quench of the insulator on the channel with PET-MAD, 10 runs (218 atoms): 871 to 1,357 s each on 16 vCPUs (AMD EPYC).", "r²SCAN relaxation of the stack in our DFT code, 10 runs (218 atoms): 170 to 433 s each on 16 vCPUs (AMD EPYC, Intel Xeon)."]}